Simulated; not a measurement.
{"formula": "HgAl2Se4", "space_group": "I-4", "property": "point defect", "of": {"defect": "Mn on Al's site", "site": ["Al", "2c", 0, 0.5, 0.25]}, "method": {"name": "r²SCAN supercell at one k-point, searched from several starting structures in PBEsol, corrected for its size, and set against HSE06's band edges", "program": "VASP 6.6.1, with our DFT code for the band edges and the permittivity, and pydefect 0.10.1 for the correction", "known_error": "Twenty-nine levels of Ti to Cu, nearly all in tetrahedral semiconductors, were 0.2 eV from measured ones on average, but both in gaps of over 3.5 eV were 0.8 too high; formation energies were 0.5 eV off for Schottky and Frenkel pairs, nearly all in halides, and a like calculation of neutral oxygen vacancies was 0.8 eV off."}, "notes": ["The remaining notes are on the crystal's structure and ground state.", "The gap in r²SCAN is typically 20 to 30% too narrow, by our tests.", "With spin–orbit coupling a gap in r²SCAN is usually too narrow, so it needn't be nearer the real one than the gap without."], "caution": "Some of these results are doubtful; see the notes after them.", "values": {"host_band_gap_eV": 2.41, "stable_charges": [2, 1, 0, -1], "further_charges_may_be_stable": true, "transition_levels": [{"charges": "+2/+1", "above_valence_band_eV": 0.26, "below_conduction_band_eV": 2.15}, {"charges": "+1/0", "above_valence_band_eV": 0.56, "below_conduction_band_eV": 1.85}, {"charges": "0/-1", "above_valence_band_eV": 0.94, "below_conduction_band_eV": 1.47}], "formation_energy_with_fermi_level_at_valence_band_top_eV": {"+3": 0.68, "+2": 0.12, "+1": 0.38, "0": 0.94, "-1": 1.88}, "formation_energy_with_fermi_level_in_mid_gap_eV": 0.68, "growth_for_these_energies": {"favours_the_defect": "most", "chemical_potentials_from_elements_at_0_K_eV": {"Mn": -1.74, "Al": -2.42}, "in_equilibrium_with": ["solid HgSe from the Materials Project", "solid MnSe from the Materials Project", "solid MnSe₂ (structure by analogy)"]}, "unpaired_electrons": {"+2": 2, "+1": 3, "0": 4, "-1": 5}, "capture_of_a_carrier": {"charge_before": 0, "captures": "electron", "zero_phonon_line_eV": 1.47, "relaxation_energy_eV": 0.28, "mean_phonon_energy_meV": 28, "huang_rhys_factor": null, "classical_barrier_to_nonradiative_capture_eV": null, "emission_peak_if_radiative_eV": 1.18, "emission_width_at_300_K_eV": 0.3}}, "structure": {"cell": {"a": 5.811, "c": 10.819}, "sites": [["Hg", "2a", 0, 0, 0], ["Al", "2b", 0, 0, 0.5], ["Al", "2c", 0, 0.5, 0.25], ["Se", "8g", 0.2279, 0.2307, 0.6377]], "relaxed_in": "r²SCAN", "starting_structure": "a measured one from the Crystallography Open Database"}, "ground_state": {"method": "r²SCAN", "program": "our DFT code", "energy_above_hull_meV_per_atom": 0, "magnetic_order": "none"}, "notes_on_the_results": {"notes": ["Charges from +4 to −2 were calculated, in a supercell of 56 atoms whose images lie 11.6 Å apart. There, at one mean-value k-point, away from Γ, VASP relaxed 41 defect structures with PBEsol, and then, with r²SCAN, the best at each charge that the defect held. A relaxation stops, often at its first step in the second functional, once it is predicted to gain under 4 meV more in the first or 8 meV in the second, and that gain is counted. One that runs out of steps may have up to 50 meV left. The size correction (after Kumagai and Oba) uses a static permittivity of 10.0 to 11.5 by axis. Of two sites it is on the one that is lowest at a charge of +4, by 0.02 eV in PBEsol. Its other charges were started only there, and on another site its levels may differ.", "Aligned by the mean electrostatic potential, HSE06's valence-band top lies 0.31 eV below r²SCAN's, and its conduction-band bottom 0.17 eV above r²SCAN's, whose gap is 1.93 eV with the supercell's settings. These values leave out spin–orbit coupling, which narrows the ground state's gap by 0.12 eV. Unless it is said below, a deep level stays put while those edges move, so its depth changes by that edge's shift.", "At a charge of +2, with two unpaired electrons and 78% of the atoms' spin on one Mn, it has 4 Se at 2.29 Å, where Al had 4 Se at 2.40 Å. At a charge of +1, with three unpaired electrons and 85% of the atoms' spin on one Mn, it has 4 Se at 2.37 Å, where Al had 4 Se at 2.40 Å. At a charge of 0, with four unpaired electrons and 93% of the atoms' spin on one Mn, it has 4 Se at 2.46 Å, where Al had 4 Se at 2.40 Å. At a charge of −1, with five unpaired electrons and 97% of the atoms' spin on one Mn, it has 4 Se at 2.53 Å, where Al had 4 Se at 2.40 Å.", "At a charge of 0 the defect can capture an electron from the conduction-band bottom, which frees 1.47 eV. The atoms then move, by 2.6 amu^½ Å in mass-weighted distance, and give 0.28 eV to phonons, so the emission peaks at 1.18 eV. Of that relaxation, 0.10 eV is the correction for the cell's size, mostly for the ions' polarisation beyond it. The motion and its forces are only those within the cell. By the forces that set off that motion, the phonons' mean energy is 28 meV. That makes the band 0.21 eV wide at half its height in the cold, and 0.30 eV at 300 K. The classical barrier to capture and the Huang–Rhys factor are too sensitive to the small forces that were left on the initial structure to be given. Any error in HSE06's gap passes into these energies. Stiff modes rule the phonons' mean energy, so a Huang–Rhys factor made from it would be a lower bound. This isn't the light of a transition within Mn's own d or f shells, which wasn't calculated. In our tests in GaN, this method's emission peaks were 0.15 to 0.9 eV too low.", "Where Mn has a partly filled d or f shell, its levels are less sure, since r²SCAN misplaces such a shell. At a charge of +4 a state with two unpaired electrons lay lowest in PBEsol, but had some of its charge in a band. So the one that was kept, with no unpaired electrons, may be an excited state, and that charge more stable than it seems. That near the valence-band top, and at so high a charge, (+2/+1) may not lie in the gap at all, given the error of the correction for the cell's size.", "These numbers aren't settled, and are only for information. With the Fermi level at the valence-band top, the formation energy came out at 1.40 eV at a charge of +4.", "With the Fermi level at the valence-band top, the formation energy is 8.03 eV at a charge of −2. By these runs that charge is never stable, and in a larger cell the defect may not keep it.", "Elemental Mn is taken as antiferromagnetic, body-centred cubic δ-Mn. That came out below α-Mn, the real form at room temperature, in the collinear magnetic orders that we calculated. With the Fermi level less than 0.53 eV below the conduction-band bottom its energy is below zero, so it would form until it had pushed the Fermi level back.", "At a charge of +3, where it isn't stable, the last carriers may be the band's own, which only so small a cell holds near the defect. The level (+2/+1) lies inside r²SCAN's own valence band, and would leave the gap if it moved with that edge to HSE06's. By this method, the last hole at a charge of +2 is bound hardly more deeply, if at all, than one that traps itself in the perfect crystal, which gains 0.24 eV with its self-interaction avoided. So it may belong or pass to the host, and that charge may not be stable. Only the nearest neighbours are listed, so longer bonds may be left out. HSE06 often makes so wide a gap too narrow, by a few tenths of an eV or, in the widest, by over 2 eV, so levels may lie further from one edge or both than is given, and one just inside the true gap may be missed. The edges' error also passes into the formation energies of charged states, and of those with a shallow or localised carrier.", "The remaining notes are on the crystal's structure and ground state.", "Learned potentials relaxed some other structures of this formula and put them higher, and DFT didn't calculate them, so one may still be lower."]}, "run_times": {"this_property": ["Our DFT code, r²SCAN single point (7 atoms, 4×4×4 k-mesh): 8 s on 4 vCPUs (Intel Xeon).", "Our DFT code, HSE06 single point with band energies (7 atoms, 4×4×4 k-mesh, bands at 1 k-point): 36 s on 16 vCPUs (Intel Xeon).", "Our DFT code, r²SCAN single point with band energies (7 atoms, 5×5×5 k-mesh, bands at 4 k-points): 9 s on 4 vCPUs (Intel Xeon).", "Our DFT code, r²SCAN DFPT Γ-point phonons, permittivity and Born charges with their ground state (7 atoms, 75 k-points, 7×7×7 k-mesh for the density and further k-points of its own for the field's response): 49 s on 16 vCPUs (AMD EPYC).", "pydefect, finite-size charge corrections, 44 runs: 2 to 3 s each on 4 vCPUs (AMD EPYC), summing to 1.7 min.", "Its runs, timed or not, include those on the perfect crystal, and any on an element, but not those behind its hull of competing phases."]}}